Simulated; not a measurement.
{"material": "P4/mmm MnIr(110) on Cmcm ZrSi₂(010)", "family": "joints between two conductors", "design": {"substrate": "ZrSi2", "film": "MnIr", "fit": 1}, "method": "One abrupt interface between two stoichiometric slabs in vacuum, at 0 K, with the film strained to the substrate. Indices are on the axes of each space group's standard setting. Each crystal was relaxed beforehand in r²SCAN+rVV10 in VASP. The learned potential PET-MAD ranked its faces and endings, and with D3 chose the arrangement, and but for magnetic metals and some other magnets set the film's thinning and inner displacements and each slab's far face, which DFT holds as they are. r²SCAN+rVV10 in our DFT code (PAW, 480 eV, dipole correction) relaxed up to 6 Å on each side of the interface, and the same atoms of each slab alone, for up to three pairs of endings. The values are those of the pair with the highest work of separation less the cost of its two cuts, which is the potential's less what the bare slabs gain in DFT.", "check_against_measurements": {"summary": "The works were compared with published values for 30 pairs. The 6 pairs of solid elements, whose values rest on estimated surface energies, were 0.27 J/m² off (root mean square), but the 24 of a metal on a carbide, nitride or boride, mostly measured as liquid drops and then raised by 28% (the median by which the solid metals' calculated surface energies exceed their liquids' measured surface tensions), were 1.3 J/m² too high on average, and their differences hardly beat predicting none (1.15 against 1.26 J/m²). The work functions of 41 faces, nearly all of elements, were 0.31 eV off, and 0.11 eV too low on average. Works between other compounds, and the distance, are unchecked. About a fifth of the library was added after this comparison: most of its magnets, ordered alloys and semimetals, every crystal of over 24 atoms, and those with Pr, Nd or a noble gas.", "properties": {"work of separation": {"bar": "missed, with an error in a change of 1.18 J/m², against a bar of 0.45 and 1.44 for predicting no change", "least_change_taken_as_resolved": "1.45 J/m²"}, "contact potential": {"bar": "missed, with an error in a change of 0.41 eV, against a bar of 0.30 and 0.82 for predicting no change", "least_change_taken_as_resolved": "0.45 eV"}}}, "warnings": ["r²SCAN often makes a magnetic metal's moments too large, as it may MnIr's.", "Nothing tests how far the two crystals would react in time, or whether this interface could be grown. Other faces, endings or oxygen contents can give very different values."], "substrate": {"formula": "ZrSi2", "space_group": "Cmcm", "lattice_lengths_A": [3.682, 14.811, 3.664], "face": "(010)", "cells_in_the_ending": 1, "outer_planes_before_relaxing": "Si₂, Zr at 2.1 Å, Si at 2.9 Å", "on_the_relaxed_bare_face": "each element's outermost atom lies at a depth of 0.0 Å for Si and 2.3 Å for Zr", "bare_work_function_eV": 5.44}, "film": {"formula": "MnIr", "space_group": "P4/mmm", "lattice_lengths_A": [2.728, 2.728, 3.598], "face": "(110)", "cells_in_the_ending": 1, "outer_planes_before_relaxing": "MnIr, MnIr at 1.9 Å", "on_the_relaxed_bare_face": "each element's outermost atom lies at a depth of 0.0 Å for Mn and 0.1 Å for Ir", "note": "The lattice lengths are the unstrained crystal's, and the bare levels the strained film's.", "bare_work_function_eV": 4.87}, "fit": "1 cell of MnIr(110) on 1 of ZrSi₂(010), with [001] along [001], in 13.5 Å² and 24 atoms; the film is strained by +1.8% and −4.6% in the plane and +1.5% along its normal", "values": {"work_of_separation_J_per_m2": 6.05, "shortest_distance_across_A": 2.44, "contact_potential_eV": -0.57}, "standard_errors": {"work_of_separation_J_per_m2": 0.14, "contact_potential_eV": 0.62, "shortest_distance_across_A": 0.01}, "definitions": {"work_of_separation_J_per_m2": "The energy to part the interface into two relaxed slabs, with the film still strained.", "shortest_distance_across_A": "The shortest distance between an atom of the substrate and one of the film.", "contact_potential_eV": "The film's work function less the substrate's, on the bare faces that join.", "standard_errors": "Rough allowances for tied endings, a field in a slab, charge in r²SCAN's bands or a semimetal's gap on the k-mesh. They aren't statistical, and leave out the method's own error."}, "search": ["the learned potential PET-MAD, with D3's dispersion, relaxed 30 placings of 3 pairs of endings, and has a work of separation of 5.78 J/m² for this one", "ZrSi₂ ends, before relaxing and in one cell of its face, in Si₂, Zr at 2.1 Å, Si at 2.9 Å", "MnIr ends, before relaxing and in one cell of its face, in MnIr, MnIr at 1.9 Å", "MnIr's (110) is (100) on the fcc-like axes that are often used for it", "the potential has no spin, and was given V in place of Mn", "in the search, magnetic MnIr kept its bulk's structure throughout"], "other_endings": ["in the same DFT with ZrSi₂ ending in Si, Zr at 0.8 Å, Si₂ at 2.9 Å, which ranks 0.16 J/m² behind: contact potential +0.67 eV and work of separation 5.76 J/m², with a bare work function of 4.20 eV for ZrSi₂ and Ir–Si nearest across (its joined cell's furthest atom, of Si, moved 0.13 Å)", "in the same DFT with ZrSi₂ ending in Zr, Si at 0.8 Å, Si at 2.3 Å, which ranks 1.51 J/m² behind: contact potential +1.52 eV and work of separation 4.57 J/m², with a bare work function of 3.36 eV for ZrSi₂ and Ir–Si nearest across (its joined cell's furthest atom, of Si, moved 1.42 Å; less sure, for a rearranged joined cell)", "another pair of endings ties with the first, in this ranking or in the potential's alone, so its values could have come first"], "bonding": "shortest distance across 2.44 Å (Ir–Si, the film's atom first); contacts within 1.17 times their covalent radii and 0.7 Å of both atoms' shortest: Ir–Si 29.7 per nm² at 2.44–2.45 Å, Mn–Si 29.7 per nm² at 2.73–2.74 Å", "magnetism": ["bulk MnIr is antiferromagnetic, with 3.4 µB on Mn, which came lowest from 6 collinear starts in VASP's r²SCAN before it was relaxed, by 252 meV for each magnetic atom; longer and non-collinear orders weren't tried, and the real crystal's may differ", "in our DFT code's spheres, which differ from VASP's, its magnetic atoms nearest the interface have 3.5 µB on Mn, against 3.8 µB on Mn at the bare face; inside the slab they have 3.3 µB on Mn", "MnIr's cells are counted as magnetic ones, and its slab's moments needn't cancel", "with spins started as in the bulk, the joined cell has 0.0 µB, and its parts 0.1"], "moments_of_the_structures_atoms_bohr_magnetons": [-0.18, -0.01, 0.0, -0.02, -0.0, 0.0, 0.0, -0.0, 0.0, 0.06, 0.0, 0.0, 0.03, -3.8, 3.48, 0.13, -0.04, -3.32, 3.4, 0.06, 0.03, -3.4, 3.52, 0.1], "structure": {"cell_A": [[3.664, 0.0, 0.0], [0.0, 3.682, 0.0], [0.0, 0.0, 38.4]], "symbols": "Zr Si Si Zr Si Si Zr Si Si Zr Si Si Ir Mn Mn Ir Ir Mn Mn Ir Ir Mn Mn Ir", "substrate_atoms": 12, "positions_from_the_learned_potential_A": [[2.74, 3.68, 7.25], [0.91, 1.84, 7.59], [2.75, 1.84, 9.28], [0.91, 3.68, 10.18], [0.92, 1.84, 12.3], [2.75, 0.0, 12.3], [2.75, 1.84, 14.43], [0.92, 0.0, 15.23], [2.75, 0.0, 16.74], [0.92, 1.84, 17.57], [0.92, 3.68, 19.65], [2.75, 1.84, 19.62], [2.74, 1.84, 31.15], [0.91, 3.68, 31.15], [0.91, 1.84, 29.19], [2.74, 3.68, 29.19], [2.74, 1.84, 27.23], [0.91, 3.68, 27.23], [0.91, 1.84, 25.27], [2.74, 3.68, 25.27], [2.74, 1.84, 23.31], [0.91, 3.68, 23.31], [0.91, 1.84, 21.36], [2.74, 3.68, 21.36]], "relaxed_positions_A": [[2.74, 3.68, 7.25], [0.91, 1.84, 7.59], [2.75, 1.84, 9.28], [0.91, 3.68, 10.18], [0.92, 1.84, 12.3], [2.75, 0.0, 12.3], [2.75, 1.84, 14.43], [0.92, 0.0, 15.23], [2.75, 0.0, 16.74], [0.91, 1.84, 17.53], [0.91, 3.68, 19.64], [2.74, 1.84, 19.64], [2.74, 1.84, 31.29], [0.91, 3.68, 31.29], [0.91, 1.84, 29.33], [2.74, 3.68, 29.33], [2.74, 1.84, 27.37], [0.91, 3.68, 27.37], [0.91, 1.84, 25.46], [2.74, 3.68, 25.4], [2.74, 1.84, 23.44], [0.91, 3.68, 23.48], [0.91, 1.84, 21.66], [2.74, 3.68, 21.25]], "largest_force_eV_per_A": 0.035}, "run_times": ["structure search with the learned potential PET-MAD and D3 (24 atoms): 127 s on 16 vCPUs (Intel Xeon).", "r²SCAN+rVV10 relaxation of a slab in our DFT code, 7 runs (12 to 24 atoms): 24 to 135 s each on 16 vCPUs (AMD EPYC, Intel Xeon).", "r²SCAN+rVV10 single point of a slab in our DFT code, 7 runs (12 to 24 atoms): 11 to 161 s each on 16 vCPUs (AMD EPYC, Intel Xeon)."]}